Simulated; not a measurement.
{"formula": "RaPb(SO4)2", "space_group": "Pmc2_1", "property": "refractive index and optical absorption", "method": {"name": "r²SCAN with spin–orbit coupling, by independent particles, with the shift that would give HSE06's gap without the coupling, and without excitons, local fields or phonons", "program": "dft", "known_error": "In our tests it missed 15 measured gaps of compounds of Tl, Pb or Bi by 0.4 eV on average, mostly too low, and eight refractive indices were 4% too high."}, "notes": ["Each transition is smeared by 0.1 eV, which limits how well an onset is placed.", "The remaining notes are on the crystal's structure and ground state.", "Nearly all the compounds of Ra from which the hull is built are copies of like elements' compounds, so a missing competing phase is likelier than usual.", "The gap in r²SCAN is typically 20 to 30% too narrow, by our tests.", "With spin–orbit coupling a gap in r²SCAN is usually too narrow, so it needn't be nearer the real one than the gap without."], "structure": {"cell": {"a": 5.506, "b": 7.003, "c": 8.922}, "sites": [["Ra", "2a", 0, 0.0785, 0], ["Pb", "2b", 0.5, 0.404, 0.3424], ["S", "2a", 0, 0.4304, 0.6031], ["S", "2b", 0.5, 0.0548, 0.7401], ["O", "2a", 0, 0.2865, 0.7215], ["O", "2a", 0, 0.3402, 0.4524], ["O", "2b", 0.5, 0.1257, 0.5851], ["O", "2b", 0.5, 0.2106, 0.852], ["O", "4c", 0.2208, 0.4453, 0.1135], ["O", "4c", 0.2849, 0.0714, 0.265]], "relaxed_in": "r²SCAN", "starting_structure": "a guess, made by putting other elements into another crystal's structure, with its cell estimated from like compounds, by learned potentials and a fit to DFT's volumes"}, "values": {"refractive_index_at_long_wavelengths": 1.79, "electronic_permittivity": 3.21, "refractive_index_at_589_nm": 1.82, "refractive_index_at_589_nm_by_polarisation": {"along a": 1.81, "along b": 1.82, "along c": 1.82}, "birefringence_at_long_wavelengths": 0.011, "birefringence_at_589_nm": 0.011, "abbe_number": 46, "onset_of_direct_absorption_at_1_per_μm_eV": 5.37, "onset_above_band_gap_eV": 0.0, "onset_of_direct_absorption_at_10_per_μm_eV": 5.54, "direct_absorption_at_589_nm_per_μm": 0, "efficiency_of_an_ideal_solar_cell_0.5_μm_thick_by_direct_absorption_percent": 0.0}, "ground_state": {"method": "r²SCAN", "program": "dft", "energy_above_hull_meV_per_atom": 9, "magnetic_order": "none"}, "notes_on_the_results": {"notes": ["Every transition is moved up by 0.93 eV, which without the coupling would make the least direct gap 6.17 eV, as in HSE06. The coupling narrows r²SCAN's least direct gap by 0.80 eV, to 4.44 eV, which the shift makes 5.37 eV. It narrows r²SCAN's band gap by 0.80 eV, and the same change turns the 6.17 eV in HSE06 into 5.37 eV.", "The polarisations' onsets lie close together: their spread, from where one reaches 1 per μm to where all do, is 0.02 eV.", "Up to 12 eV, the mean ε₂, smoothed by 0.1 eV, has peaks of 2.2 at 5.8 eV, 2.5 at 7.3 eV, 2.5 at 9.2 eV and 2.8 at 10.2 eV.", "Without the coupling, by the same functional and shift, absorption would reach 1 per μm at 6.18 eV, which is 0.01 eV above its band gap of 6.17 eV; the spread between polarisations would be 0.20 eV; the index at 589 nm would be 1.80; the Abbe number would be 53.3; a film's efficiency would be 0.0%."]}, "run_times": {"this_property": ["r²SCAN single point (24 atoms, 36 k-points): 44 s on 4 vCPUs (Intel Xeon).", "r²SCAN single point (24 atoms, 120 k-points): 21 s on 16 vCPUs (Intel Xeon).", "HSE06 single point with band energies (24 atoms, 24 k-points, bands at 7 k-points): 27 s on 32 vCPUs (Intel Xeon).", "r²SCAN+SOC single point with band energies (24 atoms, 36 k-points, with a search for the band edges over many further k-points): 12 min on 16 vCPUs (Intel Xeon).", "r²SCAN+SOC single point with independent-particle optics (24 atoms, 60 k-points, 1,620-point k-mesh for the optics, 168 empty bands): 92 min on 32 vCPUs (Intel Xeon).", "r²SCAN single point with independent-particle optics (24 atoms, 60 k-points, 1,620-point k-mesh for the optics, 84 empty bands): 14 min on 16 vCPUs (Intel Xeon).", "r²SCAN single point with independent-particle optics (24 atoms, 48 k-points, 84 empty bands, k·p interpolation between the k-points): 14 min on 4 vCPUs (Intel Xeon).", "Together these used 57 vCPU-hours."]}}